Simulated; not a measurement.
{"formula": "BiIn3Se6", "space_group": "P2_1/m", "property": "refractive index and optical absorption", "method": {"name": "r²SCAN+rVV10 by independent particles, moved to HSE06's gap, without excitons, local fields, phonons or spin–orbit coupling", "program": "dft", "known_error": "In our tests on 54 crystals with direct gaps over 1.2 eV, it missed the refractive index measured below the gap by 3% on average, while Abbe numbers were about a quarter too high, and absorption near the edge was often only half the measured."}, "notes": ["If p, d or f levels of Bi form a band edge, spin–orbit coupling mixes them, which can brighten a weak or forbidden transition, though not one that parity forbids, and can shrink the spread between polarisations.", "The onsets share the error of HSE06's gap. In our tests on 56 compounds of Tl, Pb or Bi, HSE06 without spin–orbit coupling missed the measured gap by 0.5 eV on average, and was usually too wide.", "Coordinates of k are in the reciprocal axes of the conventional cell.", "The remaining notes are on the crystal's structure and ground state.", "Without spin–orbit coupling, the gap in r²SCAN+rVV10 of a compound of Pb, Bi or Po can be far wider than the real one, as it is in PbTe and Bi₂Te₃.", "With spin–orbit coupling a gap in r²SCAN+rVV10 is usually too narrow, so it needn't be nearer the real one than the gap without."], "caution": "Some of these results are doubtful; see the notes after them.", "values": {"refractive_index_at_long_wavelengths": 3.22, "electronic_permittivity": 10.4, "refractive_index_at_589_nm": 4.07, "refractive_index_at_589_nm_by_polarisation": {"at 19° from a": 3.91, "at 21° from c": 4.15, "along b": 4.15}, "birefringence_at_long_wavelengths": 0.177, "birefringence_at_589_nm": 0.239, "abbe_number": null, "onset_of_direct_absorption_at_1_per_μm_eV": 1.95, "onset_above_band_gap_eV": 0.26, "onset_of_direct_absorption_at_10_per_μm_eV": 2.29, "direct_absorption_at_589_nm_per_μm": 4.5, "efficiency_of_an_ideal_solar_cell_0.5_μm_thick_by_direct_absorption_percent": 22.3}, "structure": {"cell": {"a": 13.11, "b": 4.032, "c": 13.149, "beta": 129.74}, "sites": [["Bi", "2e", 0.094, 0.25, 0.1842], ["In", "2e", 0.2736, 0.25, 0.9852], ["In", "2e", 0.4843, 0.25, 0.6125], ["In", "2e", 0.8822, 0.25, 0.3496], ["Se", "2e", 0.0244, 0.25, 0.7631], ["Se", "2e", 0.1506, 0.25, 0.5423], ["Se", "2e", 0.4872, 0.25, 0.2368], ["Se", "2e", 0.6632, 0.25, 0.5798], ["Se", "2e", 0.6634, 0.25, 0.099], ["Se", "2e", 0.8465, 0.25, 0.9381]], "relaxed_in": "r²SCAN+rVV10", "starting_structure": "a calculated one from the Alexandria database"}, "ground_state": {"method": "r²SCAN+rVV10", "program": "dft", "energy_above_hull_meV_per_atom": 13, "magnetic_order": "none"}, "notes_on_the_results": {"notes": ["Every transition is moved up by 0.34 eV, which makes the least direct gap 1.72 eV, as in HSE06. The band gap in HSE06 is 1.69 eV, and without phonons nothing is absorbed between the two.", "The transition across r²SCAN+rVV10's least direct gap, at a point near k = (0.05, 0, 0.18), is weak: its Kane energy 2|p|²/m is 0.14 eV, as a mean over polarisations. The first transition at that point whose mean Kane energy is 1 eV or more lies 0.33 eV higher.", "Some polarisation reaches 1 per μm at 1.82 eV, and at 2.11 eV all of them do, a spread of 0.28 eV. The first polarisation lies at 15° from c and the last along b, 90° apart.", "Up to 9 eV, the mean ε₂, smoothed, has a peak of 16 at 4.0 eV.", "Light of 589 nm lies above the direct gap, so the index there is the real part of a complex one, which we haven't tested and which can change fast with the wavelength. The mean index rises by 0.6436 from 656 to 486 nm, for an Abbe number of 4.8, which doesn't count, since the crystal absorbs at or near those wavelengths.", "Sunlight (AM1.5G) offers 22.8 mA/cm² above the band gap of 1.69 eV, of which a film 500 nm thick on a mirror, with no reflection at its front, absorbs 17.5. With only the radiative loss of a perfect absorber with that gap, a film's efficiency would be 22.3%.", "Spin–orbit coupling, which is left out, narrows the least direct gap by 0.26 eV, and may move the onsets by as much. The absorption at 589 nm could then be much stronger.", "The remaining notes are on the crystal's structure and ground state.", "The crystal's relaxation moved far from the starting structure.", "The crystal's strongest bonds, judged by their lengths, formed chains before its relaxation, and now form a three-dimensional network.", "The ground state's band edges weren't searched for again with spin–orbit coupling, so its gap with that may be too wide."]}, "run_times": {"this_property": ["HSE06 single point with band energies (20 atoms, 36 k-points, bands at 10 k-points): 91 s on 32 vCPUs (AMD EPYC).", "r²SCAN+rVV10 single point with independent-particle optics, 2 runs (20 atoms, 40 k-points): 28 s (1 k-point for the optics, 31 empty bands) and 9.4 min (96 empty bands) on 16 vCPUs (AMD EPYC).", "Together these used 3.4 vCPU-hours."]}}